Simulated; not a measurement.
{"material": "A free film of rhombohedral (R3) HfO2 with (111) faces, 5 layers of cations thick, at its crystal's own lattice, with 2 × (O replaced by NH) on each face of the cell", "series": ["A free film of rhombohedral (R3) HfO2 with (111) faces, 5 layers of cations thick, at its crystal's own lattice, with both faces ended alike. What changes is the ending.", "A free film of HfO2 with faces that come from the fluorite cube's {111}, 5 layers of cations thick, at its crystal's own lattice, with 2 × (O replaced by NH) on each face of the cell. What changes is the phase and its face."], "method": "Plane-wave PAW DFT in VASP 6.6.1, with static nuclei and a 600 eV cutoff, on a neutral periodic film of Hf20O36N4H4 with 14 Å of vacuum and a dipole correction. It was cut from the crystal's r²SCAN+rVV10 structure (indexed on a cell of 5.103, 5.103 and 5.103 Å at 88.7°, 88.7° and 88.7°), with a face of 7.132 × 7.132 Å at 60.0°. Energies are on a 1×2 k-mesh that is shifted off Γ. Levels are on a 2×2 one with Γ, which can miss a band's edge, and so are HSE06's energies, as differences from r²SCAN+rVV10's. One-shot HSE06 is HSE06's energy and levels on r²SCAN+rVV10's orbitals, without self-consistency. There is no vibrational energy, substrate or electrode. The learned potential PET-MAD, with an electrostatic term of ours, relaxed 1120 arrangements of a face on 1 cut of the crystal, with the inside held, and then 84 whole films. With its steps, r²SCAN+rVV10 relaxed 6 structures, and this is the lowest. The others ended +0.10, +0.18, +0.23, +0.23 and +0.25 eV from it. One that only DFT keeps may have little or no barrier against leaving its phase. No larger cell was searched, and no other phase unless the film fell into it. Every atom was free, with no symmetry. The other functionals' values are single points on that structure and on its crystal's. By our own marks, a film keeps its phase if at most a twentieth of its middle layers' bonds break, as few are new, and as vectors they lie within 0.25 Å of the crystal's on average. A bond that moves by over 1.2 Å counts as broken.", "known_errors": ["We have no measured energy for this sort of ending.", "The crystals' ionisation energies in HSE06, one-shot or self-consistent, against 9 from photoemission on oxides and GaN: 7% off on average (our mark is 10%), and 3 are too large in size; the changes between them are 71% off (mark 50%), and 24 of 27 go the right way. This missed our marks.", "A search with twice the effort, from another seed, found a lower form, by over 0.02 J/m², in 3 of 34 films with an ending or moved ions that keep their phase. The largest gain was 0.09 J/m², or 8% of their mean surface energy.", "The records give the forms so found, but a film with no such start may have missed as much.", "With hydrogen on the faces, the levels depend on which of several nearly tied arrangements is lowest. In 33 of our first 94 watered films with several forms, those within 0.1 eV of each other differed by over 0.5 eV in the vacuum's step, and by up to 1.9 eV, or 30% of an ionisation energy.", "In PBEsol, Quantum ESPRESSO's energies for each area differ from VASP's by 1.1% on average, in 82 of our bare films.", "On average over the 348 of our bare HfO2 films that had both, one-shot HSE06 differs from self-consistent HSE06 by 0.3% in the energy for each area, +0.05 eV (+0.6%) in the ionisation energy and +0.13 eV (+2.5%) in the gap.", "Another code, our DFT code, with its own PAW files, puts the polar, antipolar and tetragonal crystals' r²SCAN+rVV10 energies over the monoclinic's within 2.1 meV per cation of VASP's, and within 3.5%."], "doubts": ["Some of these results are doubtful; see the notes after them."], "thickness_at_the_crystal's_density_nm": 1.51, "r²SCAN+rVV10_phase": "Of the 53 bonds that its middle has as cut, it has broken 2, and it has made 2 new. As vectors they lie 0.39 Å from the crystal's. The coordination there is 6.6. So it has left its phase, as it was cut. Of the compound's crystals that we calculated, each turned and strained to fit, the nearest to its middle is polar orthorhombic (Pca2₁), with the atoms a root-mean-square 0.09 Å off, and the next is rhombohedral (R3), at 0.25 Å.", "energies": {"about": "The film's energy over that of its crystal and the gases, for the area of its two faces, so it's their mean. The cell takes up 4 NH3 and gives off 4 H2O, as free molecules at 0 K.", "excess_energy_J_per_m2": {"r²SCAN+rVV10": 1.969, "r²SCAN": 1.75, "PBEsol": 1.604, "LDA": 1.803, "one-shot HSE06": 1.547, "spread_as_percent_of_the_main_value": 21}, "the_compound's_usual_phase": "monoclinic (P2₁/c)", "the_film's_energy_over_that_phase's_crystal_and_the_gases_meV_per_cation": {"r²SCAN+rVV10": 730.6, "r²SCAN": 684.9, "PBEsol": 633.4, "LDA": 678.7, "one-shot HSE06": 636.5}, "its_own_crystal's_part_of_that_meV_per_cation": {"r²SCAN+rVV10": 189.1, "r²SCAN": 203.7, "PBEsol": 192.5, "LDA": 182.9, "one-shot HSE06": 211.0}, "coverage": "4.54 × (O replaced by NH) per nm²", "energy_of_the_change_from_the_bare_film_eV": {"for": "each (O replaced by NH)", "r²SCAN+rVV10": 0.979, "r²SCAN": 1.013, "PBEsol": 0.891, "LDA": 0.886, "one-shot HSE06": 0.927, "methods_agree_on_the_sign": "yes"}}, "r²SCAN+rVV10_stress": {"about": "The film's stress beyond its crystal's, as the mean of its two faces. It's positive where a face would shrink, and x is along the cell's first axis.", "excess_stress_N_per_m": {"xx": 0.08, "yy": 0.32, "xy": -1.78}}, "r²SCAN+rVV10_polarisation": {"the_crystal's_bound_charge_by_formal_charges": "1.14 e on each face of the cell (41 μC/cm²), positive on the top"}, "levels_eV": {"the_top's_vacuum_over_the_bottom's": {"r²SCAN+rVV10": -1.58, "r²SCAN": -1.59, "PBEsol": -1.45, "LDA": -1.48}, "about_the_edges": "Against the vacuum beside each face. The film's own edges are its last filled and first empty levels, wherever in the film they lie.", "the_film's_own_edges": {"r²SCAN+rVV10": {"top": {"ionisation_energy": 4.58, "electron_affinity": 1.36}, "bottom": {"ionisation_energy": 6.17, "electron_affinity": 2.94}, "gap": 3.23}, "one-shot HSE06": {"top": {"ionisation_energy": 5.22, "electron_affinity": 0.97}, "bottom": {"ionisation_energy": 6.8, "electron_affinity": 2.55}, "gap": 4.25}}}, "r²SCAN+rVV10_structure": {"about": "Coordinations are Hoppe's effective ones, with their weighted bond lengths. An anion's charge is Bader's, with its hydrogens'. A face's anions are those down to 1.2 Å under its outer layer of cations.", "space_group_within_0.05_A": "P1", "its_cut_leaves_two_like_faces": false, "the_crystal": {"coordination": 6.8, "bond_A": 2.134, "bader_charge_e": 2.67, "anions": ["4 O on 3 cations at 2.08 Å, -1.32 e", "4 O on 4 cations at 2.19 Å, -1.35 e"]}, "layers_of_cations_from_the_top": {"coordination": [5.8, 6.7, 6.6, 6.6, 5.9], "bond_A": [2.132, 2.115, 2.116, 2.129, 2.112], "bader_charge_e": [2.6, 2.66, 2.66, 2.63, 2.61]}, "spacings_between_them_A": [2.982, 2.987, 2.992, 2.91], "their_changes_from_the_crystal's_percent": [-1.0, -0.9, -0.7, -3.4], "each_face's_anions_and_any_foreign_ones_inside": {"top": ["1 NH on 2 cations at 2.15 Å, -1.22 e", "1 NH on 3 cations at 2.27 Å, -1.24 e", "4 O on 3 cations at 2.14 Å, -1.35 e", "2 O on 4 cations at 2.17 Å, -1.34 e"], "bottom": ["1 NH2 on 2 cations at 2.28 Å, -0.62 e", "1 O on 2 cations at 2.00 Å, -1.28 e", "4 O on 3 cations at 2.13 Å, -1.33 e", "2 O on 4 cations at 2.15 Å, -1.33 e"], "inside": ["1 N on 4 cations at 2.11 Å, -1.66 e"]}, "cell_A": [[7.132, 0.0, 0.0], [3.566, 6.176, 0.0], [0.0, 0.0, 30.1]], "fractional_positions": {"H": "0.3463 0.0163 0.7681; 0.9343 0.5073 0.7658; 0.4847 0.5381 0.2352; 0.4081 0.7927 0.2319", "N": "0.3905 0.0047 0.7355; 0.9655 0.4963 0.7325; 0.1849 0.6515 0.3740; 0.4382 0.6726 0.2539", "O": "0.4955 0.4698 0.7223; 0.9717 0.0010 0.7117; 0.6493 0.6727 0.6729; 0.1604 0.6222 0.6720; 0.5828 0.1015 0.6690; 0.1041 0.2542 0.6604; 0.7045 0.3525 0.6321; 0.3015 0.8408 0.6308; 0.8473 0.8005 0.6210; 0.3240 0.3471 0.5996; 0.9886 0.0211 0.5764; 0.5047 0.9573 0.5747; 0.9209 0.4430 0.5704; 0.4450 0.6060 0.5606; 0.0371 0.7024 0.5338; 0.6424 0.1816 0.5307; 0.1900 0.1462 0.5216; 0.6660 0.6928 0.5003; 0.3257 0.3722 0.4772; 0.8461 0.3027 0.4760; 0.2613 0.7912 0.4715; 0.7908 0.9483 0.4610; 0.3782 0.0512 0.4335; 0.9841 0.5223 0.4313; 0.5330 0.4896 0.4228; 0.0010 0.0462 0.4000; 0.6677 0.7156 0.3774; 0.5989 0.1421 0.3707; 0.1280 0.2970 0.3597; 0.7056 0.4079 0.3327; 0.3268 0.8778 0.3314; 0.8568 0.8371 0.3216; 0.3471 0.3962 0.2945; 0.9866 0.0609 0.2799; 0.5061 0.0112 0.2757; 0.9424 0.4902 0.2721", "Hf": "0.3053 0.3040 0.7017; 0.3279 0.7885 0.6976; 0.8146 0.3326 0.6958; 0.8399 0.8042 0.6916; 0.6502 0.6488 0.6019; 0.6604 0.1276 0.5985; 0.1672 0.6727 0.5963; 0.1807 0.1530 0.5937; 0.9903 0.9953 0.5038; 0.0024 0.4722 0.4997; 0.5062 0.0180 0.4951; 0.5222 0.4984 0.4947; 0.3245 0.3532 0.4048; 0.3402 0.8177 0.3996; 0.8426 0.3689 0.3959; 0.8656 0.8403 0.3955; 0.6694 0.1637 0.3051; 0.1777 0.7228 0.3047; 0.6681 0.6944 0.3032; 0.1789 0.2076 0.2961"}}, "notes_on_the_results": {"doubts": ["This film has left the phase that it was cut from, so its values are those of the lowest form that was found, and its energy for each area isn't that phase's surface energy. ", "The bare film leaves this phase, so the energy of the change from it includes that, and is only rough. "]}, "run_times": ["a crystal's r²SCAN+rVV10 relaxation in VASP, with steps from PET-MAD, 6 runs (12 atoms): 264 to 519 s each on 8 vCPUs (AMD EPYC).", "a search of the faces with the learned potential PET-MAD, 5 runs (60 to 64 atoms): 527 to 1,032 s each on 16 vCPUs (AMD EPYC, Intel Xeon).", "a film's r²SCAN+rVV10 relaxation in VASP, with steps from PET-MAD, 15 runs (60 to 64 atoms): 636 to 2,417 s each on 16 vCPUs (AMD EPYC).", "relaxations with the learned potential PET-MAD (64 atoms): 55 s on 8 vCPUs (Intel Xeon).", "a film's single points in VASP, in r²SCAN+rVV10, r²SCAN, PBEsol and the LDA, with Bader's charges by critic2, 2 runs (60 to 64 atoms): 1,157 to 1,233 s each on 16 vCPUs (AMD EPYC, Intel Xeon).", "a film's one-shot HSE06 single point in VASP, after one in r²SCAN+rVV10, 2 runs (60 to 64 atoms): 1,154 to 1,227 s each on 16 vCPUs (AMD EPYC, Intel Xeon).", "a crystal's single points in VASP, in r²SCAN+rVV10, r²SCAN, PBEsol and the LDA, with Bader's charges by critic2, 2 runs (12 atoms): 163 to 290 s each on 8 vCPUs (AMD EPYC).", "a crystal's one-shot HSE06 single point in VASP, after one in r²SCAN+rVV10, 3 runs (12 atoms): 122 to 170 s each on 8 vCPUs (AMD EPYC).", "a crystal's r²SCAN+rVV10 relaxation in VASP, with steps from PET-MAD, 3 runs (12 to 24 atoms): 415 to 482 s each on 16 vCPUs (AMD EPYC).", "a crystal's single points in VASP, in r²SCAN+rVV10, r²SCAN, PBEsol and the LDA, with Bader's charges by critic2 (12 atoms): 176 s on 16 vCPUs (AMD EPYC).", "a molecule's r²SCAN+rVV10 relaxation in VASP, and its single points in the other functionals, 2 runs (3 to 4 atoms): 344 to 457 s each on 16 vCPUs (AMD EPYC, Intel Xeon)."]}